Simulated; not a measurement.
{"formula": "BiGaTe", "space_group": "Cm", "property": "point defect", "of": {"defect": "Br on Te's site", "site": ["Te", "2a", 0.2502, 0, 0.6809]}, "method": {"name": "DD-RSH-CAM supercell at one k-point, with the atoms held where r²SCAN+rVV10 left them after a search in PBEsol, and corrected for its size", "program": "VASP 6.6.1, with our DFT code for the band gap and the permittivities, and pydefect 0.10.1 for the correction", "known_error": "Seventeen donors' levels were 0.19 eV from measured ones on average, but the six deeper than 0.1 eV were 0.4 off and the worst 1.7."}, "notes": ["Charges from +1 to −1 were calculated, in a supercell of 48 atoms whose images lie 10.8 Å apart. There, at one mean-value k-point, away from Γ, VASP relaxed 13 defect structures with PBEsol, and then, with r²SCAN+rVV10, the best at each charge that the defect held. A relaxation stops, often at its first step in the second functional, once it is predicted to gain under 4 meV more in the first or 8 meV in the second, and that gain is counted. One that runs out of steps may have up to 50 meV left. The size correction (after Kumagai and Oba) uses a static permittivity of 9.5 to 13.8 by axis. Of two sites it is on the one that is lowest at a charge of +1, by 0.04 eV in PBEsol. Its other charges were started only there, and on another site its levels may differ.", "Only the nearest neighbours are listed, so longer bonds may be left out.", "The remaining notes are on the crystal's structure and ground state.", "The ground state's two gaps alone don't show whether spin–orbit coupling has inverted the bands.", "Without spin–orbit coupling, the gap in r²SCAN+rVV10 of a compound of Pb, Bi or Po can be far wider than the real one, as it is in PbTe and Bi₂Te₃.", "With spin–orbit coupling a gap in r²SCAN+rVV10 is usually too narrow, unless the bands are inverted, so it needn't be nearer the real one than the gap without."], "caution": "Some of these results are doubtful; see the notes after them.", "structure": {"cell": {"a": 16.307, "b": 4.151, "c": 6.856, "beta": 115.49}, "sites": [["Bi", "2a", 0, 0, 0], ["Bi", "2a", 0.4931, 0, 0.678], ["Ga", "2a", 0.1836, 0, 0.2512], ["Ga", "2a", 0.674, 0, 0.7872], ["Te", "2a", 0.2502, 0, 0.6809], ["Te", "2a", 0.7798, 0, 0.2101]], "relaxed_in": "r²SCAN+rVV10", "starting_structure": "a calculated one from the Alexandria database"}, "values": {"host_band_gap_eV": 1.6, "stable_charges": [1, -1], "further_charges_may_be_stable": true, "transition_levels": [{"charges": "+1/-1", "above_valence_band_eV": 1.47, "below_conduction_band_eV": 0.13}]}, "ground_state": {"method": "r²SCAN+rVV10", "program": "our DFT code", "energy_above_hull_meV_per_atom": 52, "magnetic_order": "none"}, "notes_on_the_results": {"notes": ["VASP then ran DD-RSH-CAM on three of the defect's structures and on the perfect cell, with the atoms held. Those are the states that were stable in r²SCAN or might become so, and the hybrid hasn't tested any other charge. The valence-band top is the perfect cell's highest level, moved by r²SCAN's step from its k-point to the true top, and the gap of 1.6 eV is DD-RSH-CAM's by our DFT code. These values leave out spin–orbit coupling, which narrows the ground state's gap by 0.59 eV. DD-RSH-CAM's share of exact exchange falls from 100% at short range to 10% at long range, which is the inverse of the crystal's electronic permittivity, and is half way between at 0.4 Å.", "As the Fermi level rises through the gap, the defect's charge goes from +1 to −1. (+1/−1) lies 1.47 eV above the valence-band top and 0.13 eV below the conduction-band bottom. It takes more than one electron at once, but there the charge 0 lies 0.06 eV higher, so near that a negative U isn't shown.", "Counting from the valence-band top, the study from r²SCAN+rVV10's energies, in HSE06's gap of 1.5 eV, has (+1/−1) at 1.29 eV. That puts (+1/−1) 0.21 eV below HSE06's conduction-band bottom. Not all of that study's levels are settled.", "At a charge of +1, it has 3 Ga at 2.70 to 2.74 Å, where Te had 3 Ga at 2.67 Å, and lies 0.5 Å off the site. At a charge of −1, it has 2 Ga at 2.58 to 2.60 Å, where Te had 3 Ga at 2.67 Å (of which 1 Ga is now 3.35 Å away), and lies 0.6 Å off the site, and 3 Bi atoms have moved 0.8 to 0.9 Å off their sites."]}, "run_times": {"this_property": ["Our DFT code, r²SCAN DFPT permittivity and Born charges with their ground state (6 atoms, 135 k-points, 525-point k-mesh for the density and further k-points of its own for the field's response): 2.4 min on 16 vCPUs (Intel Xeon).", "Our DFT code, RPA@r²SCAN dielectric matrix at one q-point with its ground state (6 atoms, 4 k-points, 874 empty bands, 150 eV screening cutoff): 14 s on 16 vCPUs (AMD EPYC).", "Our DFT code, DD-RSH-CAM single point (6 atoms, 80 k-points): 2.9 min on 16 vCPUs (Intel Xeon).", "Our DFT code, DD-RSH-CAM's screened stand-in single point with band energies (6 atoms, 80 k-points, bands at 5 k-points): 3.7 min on 16 vCPUs (Intel Xeon).", "Our DFT code, r²SCAN single point, 2 runs (6 atoms): 8 s (48 k-points) and 18 s (200 k-points) on 4 vCPUs (AMD EPYC).", "Our DFT code, r²SCAN single point with band energies, 5 runs (6 atoms): from 10 s (48 k-points, bands at 11 k-points) to 24 s (135 k-points, bands at 4 k-points) on 4 vCPUs, summing to 90 s.", "Our DFT code, HSE06 single point with band energies (6 atoms, 80 k-points, bands at 5 k-points): 3.4 min on 16 vCPUs (Intel Xeon).", "Our DFT code, r²SCAN DFPT Γ-point phonons, permittivity and Born charges with their ground state (6 atoms, 135 k-points, 525-point k-mesh for the density and further k-points of its own for the field's response): 2.6 min on 16 vCPUs (Intel Xeon).", "pydefect, finite-size charge corrections, 15 runs: 2 to 3 s each on 4 vCPUs (Intel Xeon), summing to 31 s.", "Its runs, timed or not, include those on the perfect crystal, and the semilocal search for the defect's structures."]}}